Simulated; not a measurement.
{"formula": "Au13Al5", "space_group": "C2/m", "property": "relaxed structure and formation energy", "method": {"name": "r²SCAN", "program": "our DFT code", "known_error": "On alloys and other crystals with few anions or none in our tests, it missed measured formation enthalpies by 0.05 eV per atom and volumes by 1.5% on average. Its competing phases and elements may have used any of our builds. Put on one zero, their energies agreed within 0.13 meV per atom in nine of ten, but about one magnetic run in fifty ended in another state."}, "notes": ["The values with spin–orbit coupling rest on a further run, with no atom moved. All the others leave it out. In our tests on six compounds, our DFT code and VASP differed by 0.01 eV per atom on average in the coupling's effect on the formation energy.", "The hull is built from a list of measured and predicted phases of these elements, in the same method. Most of those were relaxed by a learned potential and then loosely by DFT, which in a few left the potential's cell as it was.", "In our tests the cohesive energies of 22 transition metals missed by 0.4 eV per atom on average, and a compound carries its elements' errors in proportion.", "The states at the Fermi level are averaged over about 0.1 eV.", "A label such as Au1 counts that element's sites, in the structure's order.", "The formation energy is relative to fcc Au and fcc Al.", "Our list of phases has no other structure of this formula, so none was compared."], "values": {"formation_energy_eV_per_atom": -0.226, "energy_above_hull_meV_per_atom": 52, "cohesive_energy_eV_per_atom": 3.7, "band_gap_eV": 0.0, "states_at_fermi_level_per_eV_per_atom": 0.26, "unenhanced_sommerfeld_coefficient_mJ_per_K2_per_mol_of_atoms": 0.62, "density_g_per_cm3": 14.73, "volume_Å3_per_atom": 16.88, "magnetic_order": "none", "formation_energy_with_spin_orbit_eV_per_atom": -0.239, "band_gap_with_spin_orbit_eV": 0.0, "states_at_fermi_level_with_spin_orbit_per_eV_per_atom": 0.27, "dimensions_of_bonding": 3, "is_polar": false, "nearest_neighbours_Å": {"Au–Al": 2.57}, "neighbours": {"Au1": "4 Al (2 at 2.76 and 2 at 2.83 Å) and 8 Au (4 at 2.87 and 4 at 3.10 Å) [distorted cuboctahedron]", "Au2": "5 Al (2 at 2.63 to 2.67 and 3 at 3.00 to 3.03 Å) and 7 Au (2 at 2.86, 3 at 2.94 and 2 at 2.96 Å) [distorted cuboctahedron]", "Au3": "4 Al (1 at 2.66, 2 at 2.72 and 1 at 2.82 Å) and 8 Au at 2.79 to 3.21 Å [cuboctahedron]", "Au4": "2 Al at 2.74 Å and 10 Au at 2.79 to 3.06 Å [cuboctahedron]", "Au5": "4 Al (3 at 2.70 and 1 at 3.03 Å) and 9 Au at 2.95 to 3.10 Å", "Au6": "3 Al (2 at 2.57 and 1 at 2.59 Å) and 8 Au at 2.86 to 3.10 Å", "Au7": "4 Al (2 at 2.59 and 2 at 3.17 Å) and 9 Au at 2.87 to 3.10 Å", "Al1": "8 Au (4 at 2.59, 2 at 2.67 and 2 at 2.83 Å) [distorted cube]", "Al2 and Al3": "10 Au at 2.57 to 3.17 Å"}, "shortest_distances_of_other_pairs_Å": {"Al–Al": 3.34}, "lowest_mixture_of_other_formulas": [{"formula": "Au8Al3", "space_group": "R-3c", "share_of_atoms": 0.944, "formation_energy_eV_per_atom": -0.274, "structure_is_from": "the Materials Project"}, {"formula": "Au7Al4", "space_group": "P2_1/m", "share_of_atoms": 0.056, "formation_energy_eV_per_atom": -0.349, "structure_is_from": "our own calculations"}], "energy_above_that_mixture_meV_per_atom": 52}, "structure": {"cell": {"a": 26.324, "b": 4.238, "c": 5.654, "beta": 105.61}, "sites": [["Au", "2a", 0, 0, 0], ["Au", "4i", 0.1051, 0, 0.6408], ["Au", "4i", 0.2122, 0, 0.3234], ["Au", "4i", 0.2209, 0, 0.8257], ["Au", "4i", 0.3411, 0, 0.0172], ["Au", "4i", 0.4218, 0, 0.7094], ["Au", "4i", 0.4622, 0, 0.2493], ["Al", "2c", 0, 0, 0.5], ["Al", "4i", 0.1088, 0, 0.1103], ["Al", "4i", 0.3232, 0, 0.4657]], "relaxed_in": "r²SCAN", "before_relaxation": {"source": "a calculated one from the Open Quantum Materials Database", "space_group": "C2/m", "cell": {"a": 25.709, "b": 4.319, "c": 5.717, "beta": 102.72}, "sites": [["Au", "2a", 0, 0, 0], ["Au", "4i", 0.1093, 0, 0.6037], ["Au", "4i", 0.2114, 0, 0.335], ["Au", "4i", 0.2225, 0, 0.8368], ["Au", "4i", 0.3403, 0, 0.0067], ["Au", "4i", 0.4244, 0, 0.7316], ["Au", "4i", 0.459, 0, 0.2639], ["Al", "2c", 0, 0, 0.5], ["Al", "4i", 0.1071, 0, 0.0728], ["Al", "4i", 0.3237, 0, 0.4587]]}}, "notes_on_the_results": {"notes": ["DFT reaches this structure both by itself and after a learned potential has taken the relaxation's first steps. No distortion of lower symmetry was looked for, except any that an order of spins or orbitals brings, so the crystal may be unstable against one.", "No lower state came from starting with parallel spins."]}, "run_times": {"relaxation_and_ground_state": ["The learned potential PET-MAD, first guess at the structure, which DFT may not use (18 atoms): 25 s on 4 vCPUs (AMD EPYC).", "Our DFT code, r²SCAN single point, 2 runs (18 atoms, 40 k-points, spin-polarised): 80 s each on 4 vCPUs (Intel Xeon).", "Our DFT code, r²SCAN single point, 4 runs (18 atoms): from 11 s (120 k-points, light settings) to 24 s (288 k-points) on 16 vCPUs (Intel Xeon), summing to 67 s.", "Our DFT code, r²SCAN relaxation, 3 runs (18 atoms): from 22 s (60 k-points, 7 steps) to 59 s (144 k-points, 11 steps) on 16 vCPUs (Intel Xeon), summing to 2.1 min.", "Our DFT code, r²SCAN single point with band energies (18 atoms, 160 k-points, bands at 214 k-points): 42 s on 16 vCPUs (Intel Xeon).", "Our DFT code, r²SCAN single point with density of states (18 atoms, 64 k-points, 512-point k-mesh for the density of states): 28 s on 16 vCPUs (Intel Xeon).", "Our DFT code, r²SCAN+SOC single point with density of states (18 atoms, 64 k-points, 512-point k-mesh for the density of states): 2.4 min on 16 vCPUs (Intel Xeon).", "Together these used 2.0 vCPU-hours."]}}